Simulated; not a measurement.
{"formula": "Sr2PdCuN", "space_group": "P4/mmm", "property": "optical response and colour of a metal", "method": {"name": "r²SCAN", "program": "dft", "known_error": "In our tests on 21 metals, its reflectance near 633 nm missed the measured one by 4 percentage points in the median, but by 19 to 28 in copper, TiN and AuAl₂, and in an earlier test by 38 in VN."}, "notes": ["The spectrum is that of independent particles, without local fields or spin–orbit coupling. The free electrons' damping isn't calculated, but taken as 0.1 eV. The transitions between bands are smeared by 0.1 eV, and their lifetimes, which would smooth peaks and dips, are left out.", "A reflectance is a flat surface's at normal incidence, and the colour is that of its mirror reflection in daylight. They and ε are means over polarisations. The film is free-standing and has that mean ε, and the sunlight is AM1.5G. The sphere is far smaller than the wavelength, and a value for a range is a mean over photon energy.", "r²SCAN puts the filled d bands of Cu too high, so any transitions from them begin too low, in a true metal by some tenths of an eV."], "caution": "Some of these results are doubtful; see the notes after them.", "values": {"unscreened_plasma_energy_of_free_electrons_eV": null, "polarisation_of_plasmon_and_onset": "none, as they are those of the mean ε", "lowest_plasmon_eV": null, "interband_onset_eV": null, "reflectance_percent": {"450 nm": 50, "550 nm": 46, "633 nm": 43, "650 nm": 43}, "permittivity_at_633_nm": {"ε1": 7.9, "ε2": 14}, "interband_ε2": {"0.5 eV": 15, "0.75 eV": 11, "1 eV": 10, "1.25 eV": 12, "1.5 eV": 12, "2 eV": 14, "3 eV": 9.3, "5 eV": 2.8}, "colour_CIELAB": {"L*": 74, "a*": -2, "b*": -3, "C*": 4}, "sunlight_absorbed_by_an_opaque_piece_percent": 56, "daylight_through_a_10_nm_film_percent": 29, "width_of_hyperbolic_range_eV": 0.0, "absorption_of_a_small_sphere_in_water_um2_per_um3": {"400 to 700 nm": 18, "700 to 1350 nm": 4.5}, "mean_interband_ε2_from_800_to_2500_nm": 12}, "structure": {"cell": {"a": 5.293, "c": 3.7}, "sites": [["Sr", "2e", 0, 0.5, 0.5], ["Pd", "1a", 0, 0, 0], ["Cu", "1c", 0.5, 0.5, 0], ["N", "1d", 0.5, 0.5, 0.5]], "relaxed_in": "r²SCAN", "starting_structure": "a calculated one from the Alexandria database"}, "ground_state": {"method": "r²SCAN", "program": "dft", "energy_above_hull_meV_per_atom": 73, "magnetic_order": "none"}, "notes_on_the_results": {"notes": ["In this method it is a semimetal, whose few free carriers depend on how the Fermi level is smeared. Their plasma energy comes out about 1.4 eV (1.0 across c and 1.8 along c), which is too rough to count as a value, and the plasmon gets none either.", "Up to 8 eV, the mean ε₂ of the transitions between bands has local peaks of 16 at 2.4 eV and 3.4 at 7.3 eV. It is already over 1 at 0.3 eV, the lowest energy that is looked at, so no onset is given.", "At 633 nm, depending on the polarisation, it reflects 42% across c and 45% along c, a contrast of 3 points.", "Between 0.5 and 5 eV, a small sphere of it in water absorbs with its most prominent peak at 4.04 eV, where its cross-section for each volume is 93 μm² per μm³ and ε is −2.0 + 3.7i for the polarisation that absorbs most. The sphere's plasmon needs ε₁ near −3.5 and a small ε₂.", "From 2.29 eV to 2.58 eV, ε₁ is negative for one polarisation and positive for another, and that is the widest of several such stretches. But to count as hyperbolic it has to be larger in size than ε₂ in both, and no such range is 0.05 eV wide. Within that stretch it comes nearest at 2.50 eV, where ε is 2.9 + 18i across c and −1.8 + 12i along c.", "The remaining notes are on the crystal's structure and ground state.", "The ground state's bands, in r²SCAN, touch or overlap only slightly, and that functional can close a real gap."]}, "run_times": {"this_property": ["r²SCAN single point with independent-particle optics (5 atoms, 512 k-points, 79 bands, k·p interpolation between the k-points): 33 s on 4 vCPUs (AMD EPYC)."]}}